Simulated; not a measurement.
{"formula": "Rb3Na2PuF9", "space_group": "P-3m1", "property": "band gap", "method": {"name": "HSE06, without phonons or spin–orbit coupling", "program": "dft", "known_error": "We have no test on such magnets, and in our tests on four magnetic dioxides of actinides HSE06 missed the measured gap by 0.3 eV on average."}, "notes": ["Spin–orbit coupling, which is left out, splits a partly filled f shell, and may change this gap markedly.", "The remaining notes are on the crystal's structure and ground state.", "A partly filled 5f shell has several states in r²SCAN, and a calculation can end in one that is up to 0.1 eV per atom above the lowest, with another gap and another ranking of the magnetic orders.", "r²SCAN puts the filled 5f levels of plutonium too high and the empty ones too low, so the real gap may be much wider than r²SCAN's, as it was by 1.5 to 2 eV in our tests of three dioxides.", "r²SCAN can choose the wrong magnetic order, or give one to a crystal that really has none."], "caution": "The crystal's structure or ground state is in some doubt; see the notes after the results.", "structure": {"cell": {"a": 6.185, "c": 8.093}, "sites": [["Rb", "1a", 0, 0, 0], ["Rb", "2d", "1/3", "2/3", 0.2488], ["Na", "2d", "1/3", "2/3", 0.8417], ["Pu", "1b", 0, 0, 0.5], ["F", "3e", 0.5, 0, 0], ["F", "6i", 0.1589, 0.8411, 0.6635]], "relaxed_in": "r²SCAN", "starting_structure": "a calculated one from the Alexandria database"}, "values": {"band_gap_eV": 3.86, "gap_type": "direct", "valence_top_at": "A", "conduction_bottom_at": "A", "least_direct_gap_eV": 3.86, "band_gap_with_spin_orbit_eV": null}, "ground_state": {"method": "r²SCAN", "program": "dft", "energy_above_hull_meV_per_atom": 51, "band_gap_eV": 1.46, "band_gap_with_spin_orbit_eV": 1.51, "magnetic_order": "ferromagnetic", "kind_of_order_is_decided_in_this_method": false}, "notes_on_the_results": {"notes": ["Both edges belong to the majority spin.", "The valence bands are as high at Γ, to within 0.01 eV.", "HSE06 with spin–orbit coupling isn't set up here for magnets. The change that the coupling makes in r²SCAN would leave a gap of 3.92 eV, but what it does to this partly filled shell there needn't hold in HSE06.", "The remaining notes are on the crystal's structure and ground state.", "The ground state's moments on plutonium are the spins alone, without the orbital moments that spin–orbit coupling brings. The real moments on plutonium, and their order, may be quite different, or they may vanish.", "The magnetic order is undecided, since the lowest states are too close to rank with confidence."]}, "run_times": {"this_property": ["HSE06 single point with band energies, 2 runs (15 atoms, 36 k-points, bands at 3 k-points, spin-polarised): 1.8 to 2.3 min each on 16 vCPUs.", "PBEsol+U single point, 2 runs (15 atoms, 18 k-points, spin-polarised): 12 to 14 s each on 4 vCPUs (Intel Xeon).", "PBEsol+U search for the lowest filling of the orbitals (15 atoms, 18 k-points, spin-polarised, light settings): 53 s on 4 vCPUs (Intel Xeon).", "Together these used 70 vCPU-minutes."]}}